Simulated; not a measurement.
{"formula": "Sr3Al2As4", "space_group": "C2/c", "property": "point defect", "of": {"defect": "Li on Sr's site", "site": ["Sr", "4e", 0, 0.0982, 0.25]}, "method": {"name": "HSE06 supercell at one k-point, with the atoms held where r²SCAN+rVV10 left them after a search in PBEsol, and corrected for its size", "program": "VASP 6.6.1, with our DFT code for the band gap and the permittivities, and pydefect 0.10.1 for the correction", "known_error": "Only two deep acceptors' levels were checked, which were 0.06 and 0.13 eV deeper than measured."}, "notes": ["This Li has no valence electron left to give once the defect's charge is −1, so at +1 the further holes are on the host's atoms. Only the nearest neighbours are listed, so longer bonds may be left out.", "The remaining notes are on the crystal's structure and ground state.", "The gap in r²SCAN+rVV10 is typically 20 to 30% too narrow, by our tests."], "caution": "Some of these results are doubtful; see the notes after them.", "values": {"host_band_gap_eV": 1.78, "stable_charges": [1, -1], "transition_levels": [{"charges": "+1/-1", "above_valence_band_eV": 0.13, "below_conduction_band_eV": 1.65}]}, "structure": {"cell": {"a": 13.5, "b": 10.442, "c": 6.806, "beta": 90.48}, "sites": [["Sr", "4e", 0, 0.0982, 0.25], ["Sr", "8f", 0.1221, 0.3704, 0.5381], ["Al", "8f", 0.205, 0.1234, 0.9189], ["As", "8f", 0.116, 0.3245, 0.0245], ["As", "8f", 0.159, 0.0822, 0.5741]], "relaxed_in": "r²SCAN+rVV10", "starting_structure": "a calculated one from the Materials Project"}, "ground_state": {"method": "r²SCAN+rVV10", "program": "our DFT code", "energy_above_hull_meV_per_atom": 0, "magnetic_order": "none"}, "notes_on_the_results": {"notes": ["Charges from +1 to −1 were calculated, in a supercell of 54 atoms whose images lie 10.4 Å apart. There, at one mean-value k-point, away from Γ, VASP relaxed ten defect structures with PBEsol, and then, with r²SCAN+rVV10, the best at each charge that the defect held. A relaxation stops, often at its first step in the second functional, once it is predicted to gain under 4 meV more in the first or 8 meV in the second, and that gain is counted. One that runs out of steps may have up to 50 meV left. The size correction (after Kumagai and Oba) uses a static permittivity of 13.6 to 17.4 by axis. Of two sites it is on the one that is lowest at a charge of −1, by 0.04 eV in PBEsol. Its other charges were started only there, and on another site its levels may differ.", "VASP then ran HSE06 on two of the defect's structures and on the perfect cell, with the atoms held. Those are the states that were stable in r²SCAN or might become so, and the hybrid hasn't tested any other charge. The valence-band top is the perfect cell's highest level, moved by r²SCAN's step from its k-point to the true top, and the gap of 1.8 eV is HSE06's by our DFT code.", "As the Fermi level rises through the gap, the defect's charge goes from +1 to −1. (+1/−1) lies 0.13 eV above the valence-band top and 1.65 eV below the conduction-band bottom. It takes more than one electron at once (negative U), and there the charge 0 lies 0.11 eV higher by a hydrogen-like estimate.", "Counting from the valence-band top, the study from r²SCAN+rVV10's energies, in the same gap, has (+1/−1) at 0.07 eV.", "At a charge of −1, it has 4 As at 2.79 to 3.05 Å and 2 Al at 3.57 Å, where Sr had 6 As at 3.07 to 3.23 Å and 2 Al at 3.59 Å (of which 2 As are now 3.55 to 3.59 Å away), and lies 0.4 Å off the site. At a charge of +1, it has 5 As at 2.68 to 3.08 Å and 1 Al at 3.19 Å, where Sr had 6 As at 3.07 to 3.23 Å and 2 Al at 3.59 Å (of which 1 Al is now 4.04 Å away and 1 As is now 3.71 Å away), and lies 0.5 Å off the site, and one As atom has moved 0.8 Å towards the defect's site, and two As have formed a bond of 2.56 Å."]}, "run_times": {"this_property": ["Our DFT code, r²SCAN single point (18 atoms, 24 k-points): 7 s on 4 vCPUs (AMD EPYC).", "Our DFT code, r²SCAN single point (18 atoms, 90 k-points): 14 s on 16 vCPUs (AMD EPYC).", "Our DFT code, r²SCAN single point with band energies (18 atoms, 24 k-points, bands at 64 k-points): 16 s on 16 vCPUs (AMD EPYC).", "Our DFT code, r²SCAN single point with band energies, 2 runs (18 atoms): 12 s (24 k-points, bands at 5 k-points) and 27 s (50 k-points, bands at 4 k-points) on 4 vCPUs (AMD EPYC).", "Our DFT code, HSE06 single point with band energies (18 atoms, 36 k-points, bands at 1 k-point): 2.2 min on 32 vCPUs (AMD EPYC).", "Our DFT code, r²SCAN DFPT Γ-point phonons, permittivity and Born charges with their ground state (18 atoms, 30 k-points, further k-points of its own for the field's response): 7.4 min on 16 vCPUs (Intel Xeon).", "pydefect, finite-size charge corrections, 11 runs: 2 to 3 s each on 4 vCPUs (AMD EPYC), summing to 23 s.", "Its runs, timed or not, include those on the perfect crystal, and the semilocal search for the defect's structures."]}}